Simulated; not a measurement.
{"formula": "Rb2KInH6", "space_group": "Fm-3m", "property": "spin–orbit splittings at the band edges", "method": {"name": "r²SCAN with spin–orbit coupling", "program": "dft", "known_error": "In our tests on 11 semiconductors with no atom heavier than tellurium, r²SCAN's split-off energies were typically 5% under the measured ones (in Carrier and Wei, arXiv:cond-mat/0403409), while its gaps are usually too narrow, and its spin splittings have had only one test against measurement (Sakano et al., arXiv:1205.3005)."}, "notes": ["The bands, and so the gap, were made self-consistent with spin–orbit coupling, with no atom moved.", "The crystal has an inversion, which with time reversal keeps every level twofold, so no band's spins are split.", "The remaining notes are on the crystal's structure and ground state.", "The gap in r²SCAN is typically 20 to 30% too narrow, by our tests."], "structure": {"cell": {"a": 8.975}, "sites": [["Rb", "8c", 0.25, 0.25, 0.25], ["K", "4a", 0, 0, 0], ["In", "4b", 0.5, 0.5, 0.5], ["H", "24e", 0.2824, 0, 0]], "relaxed_in": "r²SCAN", "starting_structure": "a calculated one from the Alexandria database"}, "values": {"r²SCAN_gap_without_the_coupling_eV": 2.43, "r²SCAN_gap_with_the_coupling_eV": 2.43, "valence_top_at": "W", "conduction_bottom_at": "Γ", "valence_spin_splitting_meV": 0, "valence_spin_splitting_coefficient_α_eV_Å": 0, "conduction_spin_splitting_meV": 0, "conduction_spin_splitting_coefficient_α_eV_Å": 0}, "ground_state": {"method": "r²SCAN", "program": "dft", "energy_above_hull_meV_per_atom": 28, "magnetic_order": "none"}, "notes_on_the_results": {"notes": ["Without the coupling, neither edge is a threefold level that lies clear of the other bands, so no split-off energy is given."]}, "run_times": {"this_property": ["r²SCAN+SOC single point with band energies (10 atoms, 4×4×4 k-mesh, with a search for the band edges over many further k-points): 9 s on 16 vCPUs (Intel Xeon)."]}}